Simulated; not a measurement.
{"formula": "Cr3Co13", "space_group": "Amm2", "property": "magnetic ground state among collinear orders", "method": {"name": "r²SCAN", "program": "dft", "known_error": "On metals of V to Ni other than oxides and halides in our tests, it told rightly whether a magnet has a net moment or is an antiferromagnet in 82 of 96, made strong magnets' net moments 14% too large on average, and gave moments to 13 of 22 that have no magnetic order. Its competing phases and elements may have used any of our builds. Put on one zero, their energies agreed within 0.13 meV per atom in nine of ten, but about one magnetic run in fifty ended in another state."}, "notes": ["The moments are spins alone, and a site's is that within a sphere whose radius is about 0.4 of its atom's shortest bond.", "A label such as Cr1 counts that element's sites, in the structure's order.", "Moments that are too large can reverse the polarisation's sign, as they do in iron.", "r²SCAN puts the magnetic metals Cr, Fe and Co too low in energy beside many of their compounds, so one that has been made can seem unstable, most of all where that element is among its competing phases.", "In our tests r²SCAN made most magnetic metals' net moments too large, a few by over half. A weak moment can be several times too large, and even a large one may not be real."], "caution": "Some of these results are doubtful; see the notes after them.", "structure": {"cell": {"a": 7, "b": 7.216, "c": 7.13}, "sites": [["Cr", "2a", 0, 0, 0], ["Cr", "4c", 0.2484, 0, 0.2427], ["Co", "2a", 0, 0, 0.4983], ["Co", "2b", 0.5, 0, -0.0087], ["Co", "2b", 0.5, 0, 0.4972], ["Co", "4c", 0.2571, 0, 0.7412], ["Co", "4d", 0, 0.258, 0.2469], ["Co", "4e", 0.5, 0.2478, 0.7431], ["Co", "8f", 0.2561, 0.2553, -0.0072]], "relaxed_in": "r²SCAN", "starting_structure": "a calculated one from the Alexandria database"}, "values": {"magnetic_order": "ferrimagnetic", "kind_of_order_is_decided_in_this_method": true, "net_moment_μB_per_formula_unit": 19.43, "magnetisation_T": 1.26, "site_moments_μB": {"Cr1": 2.53, "Cr2": -2.63, "Co1": 1.83, "Co2": 1.81, "Co3": 1.84, "Co4": 2.01, "Co5": 1.79, "Co6": 1.78, "Co7": 1.78}, "spin_polarisation_at_fermi_level_percent": -66, "list_of_orders": [{"order": "the ground state's order (spins opposed in none of the Co3–Co4 pairs at 2.43 Å, all of the Cr1–Cr2 pairs at 2.45 Å, none of the Co3–Co7 pairs at 2.46 Å, none of the Co1–Co5 pairs at 2.49 Å and all of the Co7–Cr2 pairs at 2.51 Å)", "energy_meV_per_magnetic_atom": 0}, {"order": "spins opposed in none of the Co3–Co4 pairs at 2.43 Å, half of the Cr1–Cr2 pairs at 2.45 Å, none of the Co3–Co7 pairs at 2.46 Å, none of the Co1–Co5 pairs at 2.49 Å and half of the Co7–Cr2 pairs at 2.51 Å", "energy_meV_per_magnetic_atom": 33}, {"order": "spins opposed in none of the Co3–Co4 pairs at 2.43 Å, all of the Cr1–Cr2 pairs at 2.45 Å, none of the Co3–Co7 pairs at 2.46 Å, none of the Co1–Co5 pairs at 2.49 Å and none of the Co7–Cr2 pairs at 2.51 Å", "energy_meV_per_magnetic_atom": 36}, {"order": "spins opposed in all of the Co3–Co4 pairs at 2.43 Å, all of the Cr1–Cr2 pairs at 2.45 Å, all of the Co3–Co7 pairs at 2.46 Å, none of the Co1–Co5 pairs at 2.49 Å and none of the Co7–Cr2 pairs at 2.51 Å", "energy_meV_per_magnetic_atom": 81}]}, "ground_state": {"method": "r²SCAN", "program": "dft", "energy_above_hull_meV_per_atom": 132}, "notes_on_the_results": {"notes": ["By their coarse meshes of k-points, the list's energies can be several meV off.", "The polarisation is averaged over about 0.1 eV, and is negative since it favours the minority spin.", "Spins are parallel out to 2.43 Å, and opposed in all of the Cr1–Cr2 pairs at 2.45 Å and in none of the Co3–Co7 pairs at 2.46 Å.", "This is the lowest state found from 68 collinear starts. The list's distances and energies, per Cr or Co atom, are from rougher runs with fewer k-points, on the structure relaxed from parallel spins. Some spins of a parallel start turned over by themselves, so there is no relaxed parallel state to compare with. The list leaves out further states, from +51 up."]}}